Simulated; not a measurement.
{"formula": "LaGaO3", "space_group": "P4/mbm", "property": "band gap under pressure", "method": {"name": "r²SCAN, from cells of slightly less and more volume with the shape and atoms relaxed, at 0 K", "program": "dft", "known_error": "In our tests of r²SCAN on nine mostly stiff crystals without moments, the gap's dE/d ln V was on average 1.0 eV from the measured one and its dE/dP 7 meV per GPa, though a soft crystal's error per GPa can be many times that."}, "notes": ["The remaining notes are on the crystal's structure and ground state.", "The gap in r²SCAN is typically 20 to 30% too narrow, by our tests."], "caution": "Some of these results are doubtful; see the notes after them.", "values": {"gap_slope_with_pressure_meV_per_GPa": 1.9, "gap_slope_with_log_volume_eV": -0.37, "least_direct_gap_slope_with_log_volume_eV": null, "hydrostatic_bulk_modulus_GPa": 193}, "measured": ["Measured on LaGaO3 (Pnma): bulk modulus 172 GPa (isothermal equation of state from diffraction to 2.2 GPa).", "Measured on LaGaO3 (Pnma): bulk modulus 165 GPa (second-order Birch-Murnaghan fit to published V-P data)."], "structure": {"cell": {"a": 5.464, "c": 3.935}, "sites": [["La", "2c", 0, 0.5, 0.5], ["Ga", "2a", 0, 0, 0], ["O", "2b", 0, 0, 0.5], ["O", "4g", 0.2061, 0.7061, 0]], "relaxed_in": "r²SCAN", "starting_structure": "a calculated one from the Alexandria database"}, "ground_state": {"method": "r²SCAN", "program": "dft", "energy_above_hull_meV_per_atom": 23, "band_gap_eV": 3.86, "magnetic_order": "none"}, "notes_on_the_results": {"notes": ["With 2% less and more volume (steps of 0.02 in ln V), and the shape and atoms relaxed, the pressure changes by +4.03 and −3.69 GPa, which is a bulk modulus of 193 GPa. Each 1% of volume changes a by 0.35% and c by 0.30%.", "The r²SCAN gap changes by +7 meV when squeezed and by −8 meV when stretched, so dE/d ln V is −0.37 eV and dE/dP is 1.9 meV per GPa.", "The least direct gap changes by +10 meV when squeezed and by −19 meV when stretched. Those make no single slope. The squeezed side alone gives a dE/d ln V of −0.49 eV and the stretched side −0.94, and neither counts as a result.", "A slope of under 1 eV in the volume is within the method's error, so even its sign is unsure.", "The remaining notes are on the crystal's structure and ground state.", "The crystal's relaxation began in space group Pmc2_1 with 10 atoms in the primitive cell, and ended within 0.03 Å of the higher symmetry of space group P4/mbm.", "The crystal lies 23 meV per atom above another structure of this formula, a measured one (COD 1526869) in space group Pnma."]}, "run_times": {"this_property": ["r²SCAN relaxation in a fixed cell, 6 runs (10 atoms, 300 k-points): from 6 s (1 step) to 13 s (3 steps) on 16 vCPUs, summing to 51 s.", "r²SCAN single point with band energies, 3 runs (10 atoms, 72 k-points, bands at 55 k-points): 8 to 11 s each on 4 vCPUs (AMD EPYC), summing to 28 s.", "Together these used 15 vCPU-minutes."]}}